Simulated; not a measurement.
{"formula": "BaV2O6·H2O", "space_group": "P2_12_12_1", "property": "the gap and the moments in a hybrid functional", "method": {"name": "a hybrid functional, starting from the crystal as relaxed in r²SCAN", "program": "dft", "settings": {"hybrid": "r2SCAN0"}, "run_in": "r²SCAN0", "as_run": ["The DFT code calculated the crystal as relaxed in r²SCAN, with no atom moved, in r²SCAN0, which has 25% exact exchange at every range, with the rest of exchange and correlation from r²SCAN."], "in_general": "Bands and any moments are made self-consistent in the hybrid from the ground state's magnetic order, with atoms held and without spin–orbit coupling. The less a crystal screens, the more exact exchange it needs. In our tests against 125 nonmagnetic solids' measured gaps, HSE06 was mostly nearer where PBE0 gave under 5 eV, which averaged 0.5 too wide. PBE0 was nearer above. Beyond 6.5 eV both fell short. The DFT code gives the levels and the moments, and our own scripts find the band edges among them."}, "notes": ["The DFT code calculated the crystal as relaxed in r²SCAN, with no atom moved, in r²SCAN0, which has 25% exact exchange at every range, with the rest of exchange and correlation from r²SCAN."], "values": {"band_gap_by_r²SCAN0_in_eV": 5.77}, "structure": {"cell": {"a": 7.39, "b": 8.996, "c": 9.797}, "sites": [["Ba", "4a", 0.237, 0.1051, 0.4737], ["V", "4a", 0.0308, 0.7708, 0.6769], ["V", "4a", 0.2215, 0.4971, 0.4918], ["O", "4a", 0.0075, 0.2373, 0.6607], ["O", "4a", 0.0558, 0.5956, 0.5911], ["O", "4a", 0.1023, 0.3818, 0.3954], ["O", "4a", 0.1051, 0.8598, 0.3353], ["O", "4a", 0.1419, 0.6041, 0.0848], ["O", "4a", 0.1573, 0.3734, 0.8896], ["O", "4a", 0.2139, 0.8733, 0.6705], ["H", "4a", 0.0156, 0.8719, 0.2628], ["H", "4a", 0.152, 0.7599, 0.3258]], "relaxed_in": "r²SCAN", "starting_structure": "one from the Crystallography Open Database (Avtamonova et al., Izvestiya Akademii Nauk SSSR, Neorganicheskie Materialy, 1988), to which we added H by geometry"}, "notes_on_the_results": {"notes": ["Band gap (r²SCAN0): 5.77 eV, indirect, from Γ to the zone-boundary point k = (0.5, 0.5, 0). The least direct gap is 5.81 eV, at Γ. r²SCAN's own gap is 3.53 eV, and its least direct gap is 3.57 eV. Here k is in the reciprocal axes of the conventional cell."]}, "run_times": {"this_calculation": ["r²SCAN0 single point with band energies (48 atoms, 12 k-points, bands at 7 k-points): 75 s on 32 vCPUs (AMD EPYC)."]}}